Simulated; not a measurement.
{"material": "amorphous Hf₀.₆Si₀.₄O₂ on 4H-SiC", "family": "amorphous insulators on GaN and silicon carbide", "design": {"channel": "4H-SiC", "host": "Hf", "guest": "Si", "share": 0.4, "nitrogen": 0}, "what": "one periodic stack of amorphous Hf₀.₆Si₀.₄O₂ and 4H-SiC(0001), with two interfaces", "formula": "Hf20C120H24O78Si133", "method": "Quenched from the melt with the learned potential PET-MAD, and partly relaxed in r²SCAN with the channel's inner planes held. The barriers use this stack's line-up, HSE06 edges for the channel, and dielectric-dependent PBE0 edges for the vibrating glass. The channel is two mirrored halves, whose backs are capped with hydrogen and face each other across a gap.", "check_against_measurements": {"summary": "Barriers for holes were compared with 18 photoemission values from three groups, mostly of simple oxides on GaN. A change of insulator within one group's values was 0.63 eV off, against 1.03 eV for predicting no change, but among the metal oxides alone it was hardly better than predicting no change. Barriers for electrons failed the same check (1.6 eV off, no better than no change), and oxynitrides, the interface's own dipole and the other properties are unchecked.", "properties": {"barrier for holes": {"bar": "missed, with an error in a change of 0.63 eV, where 0.5 was allowed and predicting no change gives 1.03", "least_change_taken_as_resolved": "0.65 eV"}}, "failed": {"barrier for electrons": "an error in a change of 1.63 eV, against a bar of 0.50 and 1.60 for predicting no change"}}, "caveats": ["The hybrid's gaps of these glasses can miss those of real films by about 2 eV either way. Silica's is 9.9 eV against a measured 8.9 (Afanas'ev and Stesmans, 2000), and MgO's barriers on GaN are 2.3 eV for holes and 0.1 for electrons, against a measured 1.2 and 2.8 (Supardan and colleagues, 2019)."], "caution": "Some of these results are doubtful; see the notes after them.", "against_photoemission": "This very pair wasn't compared. In the check's HfO₂ on 4H-SiC, the insulator's conduction edge over the channel's valence edge is 0.23 eV above one group's measured value, and the barrier for holes is 0.57 eV above one group's measured value. This design may miss by another amount.", "quench_ps": 13.8, "barriers_ev": {"electrons": 1.607, "holes": 2.627}, "r2scan_gap_at_one_k_point_ev": 2.624, "largest_force_left_ev_angstrom": 0.068, "structure_from_learned_potential": {"lattice_angstrom": [[9.228, 5.328, 0.0], [-9.228, 5.328, 0.0], [0.0, 0.0, 44.874]], "sites_fractional": [["Si", 0.9961, 0.495, 0.6105], ["Si", 0.1712, 0.8314, 0.6114], ["Si", 0.0, 0.0008, 0.6109], ["Si", 0.1697, 0.3375, 0.6102], ["Si", 0.334, 0.6649, 0.6096], ["Si", 0.3357, 0.1688, 0.6124], ["Si", 0.5041, 0.503, 0.6112], ["Si", 0.6694, 0.8348, 0.6101], ["Si", 0.5, 0.9979, 0.6105], ["Si", 0.6684, 0.337, 0.6106], ["Si", 0.8352, 0.6666, 0.6098], ["Si", 0.8366, 0.1652, 0.6097], ["C", 0.1655, 0.6635, 0.5967], ["C", 0.3349, 0.0017, 0.5973], ["C", 0.1685, 0.1674, 0.598], ["C", 0.3372, 0.5013, 0.5965], ["C", 0.5017, 0.8331, 0.5963], ["C", 0.5006, 0.3337, 0.5972], ["C", 0.669, 0.669, 0.5964], ["C", 0.8349, 0.0001, 0.5957], ["C", 0.6684, 0.1673, 0.5982], ["C", 0.8331, 0.4998, 0.5957], ["C", 0.0047, 0.8352, 0.5981], ["C", 0.0005, 0.331, 0.5961], ["Si", 0.1661, 0.666, 0.5547], ["Si", 0.3334, 0.0005, 0.5549], ["Si", 0.1671, 0.1666, 0.5551], ["Si", 0.3342, 0.5004, 0.5545], ["Si", 0.5003, 0.8331, 0.5544], ["Si", 0.4999, 0.3333, 0.5549], ["Si", 0.6667, 0.667, 0.5545], ["Si", 0.8337, 0.0001, 0.5541], ["Si", 0.6669, 0.1668, 0.5549], ["Si", 0.8331, 0.4999, 0.5543], ["Si", 0.0012, 0.8338, 0.5551], ["Si", 0.9999, 0.3327, 0.5543], ["C", 0.1667, 0.5, 0.5407], ["C", 0.3333, 0.8333, 0.5407], ["C", 0.1667, 1.0, 0.5407], ["C", 0.3333, 0.3333, 0.5407], ["C", 0.5, 0.6667, 0.5407], ["C", 0.5, 0.1667, 0.5407], ["C", 0.6667, 0.5, 0.5407], ["C", 0.8333, 0.8333, 0.5407], ["C", 0.6667, 1.0, 0.5407], ["C", 0.8333, 0.3333, 0.5407], ["C", 0.0, 0.6667, 0.5407], ["C", 0.0, 0.1667, 0.5407], ["Si", 0.1667, 0.5, 0.4985], ["Si", 0.3333, 0.8333, 0.4985], ["Si", 0.1667, 1.0, 0.4985], ["Si", 0.3333, 0.3333, 0.4985], ["Si", 0.5, 0.6667, 0.4985], ["Si", 0.5, 0.1667, 0.4985], ["Si", 0.6667, 0.5, 0.4985], ["Si", 0.8333, 0.8333, 0.4985], ["Si", 0.6667, 1.0, 0.4985], ["Si", 0.8333, 0.3333, 0.4985], ["Si", 0.0, 0.6667, 0.4985], ["Si", 0.0, 0.1667, 0.4985], ["C", 0.1667, 0.6667, 0.4844], ["C", 0.3333, 0.0, 0.4844], ["C", 0.1667, 0.1667, 0.4844], ["C", 0.3333, 0.5, 0.4844], ["C", 0.5, 0.8333, 0.4844], ["C", 0.5, 0.3333, 0.4844], ["C", 0.6667, 0.6667, 0.4844], ["C", 0.8333, 0.0, 0.4844], ["C", 0.6667, 0.1667, 0.4844], ["C", 0.8333, 0.5, 0.4844], ["C", 0.0, 0.8333, 0.4844], ["C", 0.0, 0.3333, 0.4844], ["Si", 0.1667, 0.6667, 0.4424], ["Si", 0.3333, 0.0, 0.4424], ["Si", 0.1667, 0.1667, 0.4424], ["Si", 0.3333, 0.5, 0.4424], ["Si", 0.5, 0.8333, 0.4424], ["Si", 0.5, 0.3333, 0.4424], ["Si", 0.6667, 0.6667, 0.4424], ["Si", 0.8333, 0.0, 0.4424], ["Si", 0.6667, 0.1667, 0.4424], ["Si", 0.8333, 0.5, 0.4424], ["Si", 0.0, 0.8333, 0.4424], ["Si", 0.0, 0.3333, 0.4424], ["C", 1.0, 0.5, 0.4285], ["C", 0.1667, 0.8333, 0.4285], ["C", 0.0, 0.0, 0.4285], ["C", 0.1667, 0.3333, 0.4285], ["C", 0.3333, 0.6667, 0.4285], ["C", 0.3333, 0.1667, 0.4285], ["C", 0.5, 0.5, 0.4285], ["C", 0.6667, 0.8333, 0.4285], ["C", 0.5, 1.0, 0.4285], ["C", 0.6667, 0.3333, 0.4285], ["C", 0.8333, 0.6667, 0.4285], ["C", 0.8333, 0.1667, 0.4285], ["Si", 1.0, 0.5, 0.3863], ["Si", 0.1667, 0.8333, 0.3863], ["Si", 0.0, 0.0, 0.3863], ["Si", 0.1667, 0.3333, 0.3863], ["Si", 0.3333, 0.6667, 0.3863], ["Si", 0.3333, 0.1667, 0.3863], ["Si", 0.5, 0.5, 0.3863], ["Si", 0.6667, 0.8333, 0.3863], ["Si", 0.5, 1.0, 0.3863], ["Si", 0.6667, 0.3333, 0.3863], ["Si", 0.8333, 0.6667, 0.3863], ["Si", 0.8333, 0.1667, 0.3863], ["C", 0.1667, 0.6667, 0.3722], ["C", 0.3333, 0.0, 0.3722], ["C", 0.1667, 0.1667, 0.3722], ["C", 0.3333, 0.5, 0.3722], ["C", 0.5, 0.8333, 0.3722], ["C", 0.5, 0.3333, 0.3722], ["C", 0.6667, 0.6667, 0.3722], ["C", 0.8333, 0.0, 0.3722], ["C", 0.6667, 0.1667, 0.3722], ["C", 0.8333, 0.5, 0.3722], ["C", 0.0, 0.8333, 0.3722], ["C", 0.0, 0.3333, 0.3722], ["H", 0.1667, 0.6667, 0.3484], ["H", 0.3333, 0.0, 0.3484], ["H", 0.1667, 0.1667, 0.3484], ["H", 0.3333, 0.5, 0.3484], ["H", 0.5, 0.8333, 0.3484], ["H", 0.5, 0.3333, 0.3484], ["H", 0.6667, 0.6667, 0.3484], ["H", 0.8333, 0.0, 0.3484], ["H", 0.6667, 0.1667, 0.3484], ["H", 0.8333, 0.5, 0.3484], ["H", 0.0, 0.8333, 0.3484], ["H", 0.0, 0.3333, 0.3484], ["Si", 0.9963, 0.5022, 0.0015], ["Si", 0.1658, 0.8405, 0.9995], ["Si", 0.9961, 0.0009, 0.9993], ["Si", 0.1606, 0.3355, 0.9996], ["Si", 0.3334, 0.6666, 0.0005], ["Si", 0.3346, 0.1711, 0.9983], ["Si", 0.5003, 0.4999, 0.9992], ["Si", 0.6672, 0.8377, 0.0], ["Si", 0.496, 0.9997, 0.0001], ["Si", 0.6664, 0.3378, 0.999], ["Si", 0.833, 0.6712, 0.9999], ["Si", 0.8313, 0.1666, 0.0009], ["C", 0.1676, 0.6711, 0.0132], ["C", 0.3329, 0.0042, 0.0138], ["C", 0.1653, 0.1686, 0.0123], ["C", 0.3323, 0.4991, 0.0134], ["C", 0.4993, 0.8347, 0.0139], ["C", 0.4999, 0.3352, 0.0136], ["C", 0.6647, 0.6688, 0.0135], ["C", 0.8321, 0.001, 0.0147], ["C", 0.6639, 0.1687, 0.013], ["C", 0.8297, 0.5032, 0.0144], ["C", 0.9983, 0.8359, 0.0142], ["C", 0.9968, 0.3345, 0.0149], ["Si", 0.1671, 0.6679, 0.0558], ["Si", 0.3333, 0.001, 0.0559], ["Si", 0.1665, 0.1669, 0.0553], ["Si", 0.3332, 0.4995, 0.0558], ["Si", 0.5, 0.8336, 0.0561], ["Si", 0.5001, 0.3336, 0.0558], ["Si", 0.6664, 0.6669, 0.0558], ["Si", 0.8333, 0.9998, 0.0563], ["Si", 0.666, 0.1673, 0.0557], ["Si", 0.8322, 0.5005, 0.0562], ["Si", 0.9996, 0.8337, 0.056], ["Si", 0.9995, 0.3332, 0.0564], ["C", 0.1667, 0.5, 0.07], ["C", 0.3333, 0.8333, 0.07], ["C", 0.1667, 1.0, 0.07], ["C", 0.3333, 0.3333, 0.07], ["C", 0.5, 0.6667, 0.07], ["C", 0.5, 0.1667, 0.07], ["C", 0.6667, 0.5, 0.07], ["C", 0.8333, 0.8333, 0.07], ["C", 0.6667, 1.0, 0.07], ["C", 0.8333, 0.3333, 0.07], ["C", 0.0, 0.6667, 0.07], ["C", 0.0, 0.1667, 0.07], ["Si", 0.1667, 0.5, 0.1122], ["Si", 0.3333, 0.8333, 0.1122], ["Si", 0.1667, 1.0, 0.1122], ["Si", 0.3333, 0.3333, 0.1122], ["Si", 0.5, 0.6667, 0.1122], ["Si", 0.5, 0.1667, 0.1122], ["Si", 0.6667, 0.5, 0.1122], ["Si", 0.8333, 0.8333, 0.1122], ["Si", 0.6667, 1.0, 0.1122], ["Si", 0.8333, 0.3333, 0.1122], ["Si", 0.0, 0.6667, 0.1122], ["Si", 0.0, 0.1667, 0.1122], ["C", 0.1667, 0.6667, 0.1263], ["C", 0.3333, 0.0, 0.1263], ["C", 0.1667, 0.1667, 0.1263], ["C", 0.3333, 0.5, 0.1263], ["C", 0.5, 0.8333, 0.1263], ["C", 0.5, 0.3333, 0.1263], ["C", 0.6667, 0.6667, 0.1263], ["C", 0.8333, 0.0, 0.1263], ["C", 0.6667, 0.1667, 0.1263], ["C", 0.8333, 0.5, 0.1263], ["C", 0.0, 0.8333, 0.1263], ["C", 0.0, 0.3333, 0.1263], ["Si", 0.1667, 0.6667, 0.1683], ["Si", 0.3333, 0.0, 0.1683], ["Si", 0.1667, 0.1667, 0.1683], ["Si", 0.3333, 0.5, 0.1683], ["Si", 0.5, 0.8333, 0.1683], ["Si", 0.5, 0.3333, 0.1683], ["Si", 0.6667, 0.6667, 0.1683], ["Si", 0.8333, 0.0, 0.1683], ["Si", 0.6667, 0.1667, 0.1683], ["Si", 0.8333, 0.5, 0.1683], ["Si", 0.0, 0.8333, 0.1683], ["Si", 0.0, 0.3333, 0.1683], ["C", 1.0, 0.5, 0.1822], ["C", 0.1667, 0.8333, 0.1822], ["C", 0.0, 0.0, 0.1822], ["C", 0.1667, 0.3333, 0.1822], ["C", 0.3333, 0.6667, 0.1822], ["C", 0.3333, 0.1667, 0.1822], ["C", 0.5, 0.5, 0.1822], ["C", 0.6667, 0.8333, 0.1822], ["C", 0.5, 1.0, 0.1822], ["C", 0.6667, 0.3333, 0.1822], ["C", 0.8333, 0.6667, 0.1822], ["C", 0.8333, 0.1667, 0.1822], ["Si", 1.0, 0.5, 0.2244], ["Si", 0.1667, 0.8333, 0.2244], ["Si", 0.0, 0.0, 0.2244], ["Si", 0.1667, 0.3333, 0.2244], ["Si", 0.3333, 0.6667, 0.2244], ["Si", 0.3333, 0.1667, 0.2244], ["Si", 0.5, 0.5, 0.2244], ["Si", 0.6667, 0.8333, 0.2244], ["Si", 0.5, 1.0, 0.2244], ["Si", 0.6667, 0.3333, 0.2244], ["Si", 0.8333, 0.6667, 0.2244], ["Si", 0.8333, 0.1667, 0.2244], ["C", 0.1667, 0.6667, 0.2385], ["C", 0.3333, 0.0, 0.2385], ["C", 0.1667, 0.1667, 0.2385], ["C", 0.3333, 0.5, 0.2385], ["C", 0.5, 0.8333, 0.2385], ["C", 0.5, 0.3333, 0.2385], ["C", 0.6667, 0.6667, 0.2385], ["C", 0.8333, 0.0, 0.2385], ["C", 0.6667, 0.1667, 0.2385], ["C", 0.8333, 0.5, 0.2385], ["C", 0.0, 0.8333, 0.2385], ["C", 0.0, 0.3333, 0.2385], ["H", 0.1667, 0.6667, 0.2623], ["H", 0.3333, 0.0, 0.2623], ["H", 0.1667, 0.1667, 0.2623], ["H", 0.3333, 0.5, 0.2623], ["H", 0.5, 0.8333, 0.2623], ["H", 0.5, 0.3333, 0.2623], ["H", 0.6667, 0.6667, 0.2623], ["H", 0.8333, 0.0, 0.2623], ["H", 0.6667, 0.1667, 0.2623], ["H", 0.8333, 0.5, 0.2623], ["H", 0.0, 0.8333, 0.2623], ["H", 0.0, 0.3333, 0.2623], ["O", 0.9942, 0.0525, 0.8481], ["O", 0.2594, 0.632, 0.8669], ["O", 0.1472, 0.3471, 0.9636], ["O", 0.9999, 0.383, 0.6999], ["Hf", 0.4864, 0.2943, 0.9286], ["O", 0.8329, 0.6813, 0.9627], ["Hf", 0.4367, 0.0243, 0.806], ["Si", 0.7865, 0.9761, 0.7328], ["O", 0.6253, 0.9487, 0.737], ["O", 0.4738, 0.3361, 0.6989], ["O", 0.8328, 0.7196, 0.8611], ["Hf", 0.1837, 0.39, 0.6884], ["O", 0.6732, 0.3451, 0.6477], ["O", 0.1778, 0.3595, 0.6457], ["O", 0.67, 0.315, 0.9026], ["Si", 0.7326, 0.6755, 0.7385], ["Hf", 0.0318, 0.3048, 0.7771], ["O", 0.0504, 0.4887, 0.8043], ["O", 0.4597, 0.3927, 0.8012], ["Si", 0.435, 0.4134, 0.728], ["O", 0.8308, 0.8529, 0.9166], ["Hf", 0.2291, 0.6517, 0.8222], ["O", 0.5329, 0.5076, 0.854], ["O", 0.3359, 0.7967, 0.9179], ["O", 0.8307, 0.1464, 0.873], ["O", 0.173, 0.2565, 0.7915], ["Hf", 0.8495, 0.4626, 0.9317], ["O", 0.4808, 0.6553, 0.9116], ["O", 0.3379, 0.6806, 0.6463], ["O", 0.8446, 0.3593, 0.7634], ["Hf", 0.657, 0.6743, 0.9356], ["O", 0.0349, 0.178, 0.9179], ["O", 0.7908, 0.8423, 0.7483], ["O", 0.3437, 0.6607, 0.964], ["Si", 0.8152, 0.6726, 0.7969], ["O", 0.8367, 0.0021, 0.6977], ["O", 0.1326, 0.328, 0.8605], ["O", 0.8276, 0.4863, 0.6999], ["O", 0.1248, 0.4574, 0.7479], ["Hf", 0.6823, 0.5273, 0.6735], ["O", 0.1997, 0.8279, 0.6477], ["O", 0.6691, 0.3479, 0.9618], ["O", 0.9322, 0.5304, 0.8757], ["O", 0.3425, 0.8166, 0.796], ["O", 0.8282, 0.6332, 0.7611], ["Hf", 0.1256, 0.7021, 0.8848], ["Hf", 0.6635, 0.1441, 0.748], ["O", 0.4906, 0.0171, 0.848], ["Hf", 0.9811, 0.5172, 0.7334], ["O", 0.8005, 0.5356, 0.8161], ["Hf", 0.819, 0.3211, 0.6755], ["Si", 0.4664, 0.9656, 0.9285], ["O", 0.8274, 0.1503, 0.965], ["O", 0.357, 0.8132, 0.6955], ["O", 0.9512, 0.8246, 0.805], ["O", 0.5203, 0.5095, 0.6471], ["Si", 0.9722, 0.1901, 0.8516], ["O", 0.1128, 0.7267, 0.7365], ["Hf", 0.639, 0.1413, 0.8773], ["Hf", 0.8173, 0.3558, 0.8113], ["O", 0.6793, 0.1959, 0.7062], ["Si", 0.3445, 0.8261, 0.6605], ["O", 0.3519, 0.1875, 0.9622], ["Hf", 0.2997, 0.8981, 0.7274], ["Hf", 0.8325, 0.0353, 0.9312], ["O", 0.4407, 0.0852, 0.9119], ["Hf", 0.7359, 0.5068, 0.8676], ["Si", 0.3449, 0.6511, 0.9289], ["O", 0.6436, 0.1713, 0.7945], ["O", 0.4463, 0.0403, 0.7558], ["O", 0.9378, 0.3454, 0.9207], ["O", 0.8293, 0.6581, 0.6457], ["O", 0.4839, 0.9737, 0.6469], ["O", 0.1089, 0.8909, 0.8914], ["O", 0.6956, 0.5399, 0.912], ["O", 0.3104, 0.1107, 0.801], ["O", 0.1627, 0.8654, 0.9639], ["Si", 0.5112, 0.5417, 0.8191], ["O", 0.6723, 0.8419, 0.963], ["O", 0.4839, 0.985, 0.9637], ["O", 0.833, 0.146, 0.6483], ["O", 0.2929, 0.0398, 0.7014], ["O", 0.5146, 0.5018, 0.9622], ["O", 0.6899, 0.8585, 0.6469], ["O", 0.3497, 0.2773, 0.7505], ["O", 0.1394, 0.7706, 0.8419], ["Si", 0.321, 0.2544, 0.7866], ["O", 0.0093, 0.667, 0.9234], ["O", 0.3752, 0.5692, 0.824], ["O", 0.7401, 0.6817, 0.7031], ["O", 0.6239, 0.9985, 0.9142], ["O", 0.3395, 0.175, 0.6491], ["O", 0.6927, 0.3084, 0.8473], ["O", 0.9766, 0.0034, 0.6475], ["O", 0.1899, 0.2123, 0.6938], ["O", 0.8796, 0.131, 0.7511], ["O", 0.6585, 0.6659, 0.8032], ["Hf", 0.0113, 0.8783, 0.8476], ["O", 0.3793, 0.3515, 0.9017], ["Si", 0.8319, 0.9944, 0.6621], ["Si", 0.0781, 0.3362, 0.9309], ["Si", 0.3221, 0.1851, 0.6849], ["O", 0.9725, 0.4656, 0.6455], ["O", 0.2146, 0.493, 0.9159], ["O", 0.5715, 0.5397, 0.7454], ["O", 0.9159, 0.2284, 0.8194], ["Hf", 0.3286, 0.472, 0.8743], ["Hf", 0.0205, 0.8553, 0.9336], ["O", 0.9809, 0.9918, 0.9627], ["O", 0.9815, 0.498, 0.9663], ["O", 0.3598, 0.4944, 0.7121]]}, "structure_after_r2scan": {"lattice_angstrom": [[9.228, 5.328, 0.0], [-9.228, 5.328, 0.0], [0.0, 0.0, 44.874]], "sites_fractional": [["Si", 0.9958, 0.4942, 0.6107], ["Si", 0.1704, 0.8309, 0.6113], ["Si", 0.9999, 0.0001, 0.6106], ["Si", 0.1693, 0.3368, 0.6101], ["Si", 0.3333, 0.6644, 0.6097], ["Si", 0.3344, 0.1678, 0.6124], ["Si", 0.5034, 0.5019, 0.6112], ["Si", 0.669, 0.8338, 0.6101], ["Si", 0.499, 0.9969, 0.6105], ["Si", 0.6677, 0.3355, 0.6106], ["Si", 0.8347, 0.6657, 0.61], ["Si", 0.8362, 0.1639, 0.6097], ["C", 0.1649, 0.6628, 0.5967], ["C", 0.3343, 0.0014, 0.5973], ["C", 0.168, 0.1669, 0.5979], ["C", 0.3369, 0.5011, 0.5966], ["C", 0.5014, 0.8323, 0.5964], ["C", 0.5, 0.3325, 0.5974], ["C", 0.6685, 0.6681, 0.5965], ["C", 0.8345, 0.9993, 0.5956], ["C", 0.6679, 0.1661, 0.5983], ["C", 0.8329, 0.4991, 0.5959], ["C", 0.0039, 0.8343, 0.5981], ["C", 0.0001, 0.3304, 0.5962], ["Si", 0.1658, 0.6657, 0.5547], ["Si", 0.3333, 0.0005, 0.555], ["Si", 0.167, 0.1665, 0.5551], ["Si", 0.3343, 0.5005, 0.5546], ["Si", 0.5002, 0.8328, 0.5545], ["Si", 0.4998, 0.3331, 0.555], ["Si", 0.6666, 0.6668, 0.5546], ["Si", 0.8336, 1.0, 0.5541], ["Si", 0.6668, 0.1666, 0.5549], ["Si", 0.833, 0.4998, 0.5544], ["Si", 0.0011, 0.8336, 0.555], ["Si", 0.9998, 0.3325, 0.5544], ["C", 0.1667, 0.5, 0.5407], ["C", 0.3333, 0.8333, 0.5407], ["C", 0.1667, 1.0, 0.5407], ["C", 0.3333, 0.3333, 0.5407], ["C", 0.5, 0.6667, 0.5407], ["C", 0.5, 0.1667, 0.5407], ["C", 0.6667, 0.5, 0.5407], ["C", 0.8333, 0.8333, 0.5407], ["C", 0.6667, 1.0, 0.5407], ["C", 0.8333, 0.3333, 0.5407], ["C", 0.0, 0.6667, 0.5407], ["C", 0.0, 0.1667, 0.5407], ["Si", 0.1667, 0.5, 0.4985], ["Si", 0.3333, 0.8333, 0.4985], ["Si", 0.1667, 1.0, 0.4985], ["Si", 0.3333, 0.3333, 0.4985], ["Si", 0.5, 0.6667, 0.4985], ["Si", 0.5, 0.1667, 0.4985], ["Si", 0.6667, 0.5, 0.4985], ["Si", 0.8333, 0.8333, 0.4985], ["Si", 0.6667, 1.0, 0.4985], ["Si", 0.8333, 0.3333, 0.4985], ["Si", 0.0, 0.6667, 0.4985], ["Si", 0.0, 0.1667, 0.4985], ["C", 0.1667, 0.6667, 0.4844], ["C", 0.3333, 0.0, 0.4844], ["C", 0.1667, 0.1667, 0.4844], ["C", 0.3333, 0.5, 0.4844], ["C", 0.5, 0.8333, 0.4844], ["C", 0.5, 0.3333, 0.4844], ["C", 0.6667, 0.6667, 0.4844], ["C", 0.8333, 0.0, 0.4844], ["C", 0.6667, 0.1667, 0.4844], ["C", 0.8333, 0.5, 0.4844], ["C", 0.0, 0.8333, 0.4844], ["C", 0.0, 0.3333, 0.4844], ["Si", 0.1667, 0.6667, 0.4424], ["Si", 0.3333, 0.0, 0.4424], ["Si", 0.1667, 0.1667, 0.4424], ["Si", 0.3333, 0.5, 0.4424], ["Si", 0.5, 0.8333, 0.4424], ["Si", 0.5, 0.3333, 0.4424], ["Si", 0.6667, 0.6667, 0.4424], ["Si", 0.8333, 0.0, 0.4424], ["Si", 0.6667, 0.1667, 0.4424], ["Si", 0.8333, 0.5, 0.4424], ["Si", 0.0, 0.8333, 0.4424], ["Si", 0.0, 0.3333, 0.4424], ["C", 1.0, 0.5, 0.4285], ["C", 0.1667, 0.8333, 0.4285], ["C", 0.0, 0.0, 0.4285], ["C", 0.1667, 0.3333, 0.4285], ["C", 0.3333, 0.6667, 0.4285], ["C", 0.3333, 0.1667, 0.4285], ["C", 0.5, 0.5, 0.4285], ["C", 0.6667, 0.8333, 0.4285], ["C", 0.5, 1.0, 0.4285], ["C", 0.6667, 0.3333, 0.4285], ["C", 0.8333, 0.6667, 0.4285], ["C", 0.8333, 0.1667, 0.4285], ["Si", 1.0, 0.5, 0.3863], ["Si", 0.1667, 0.8333, 0.3863], ["Si", 0.0, 0.0, 0.3863], ["Si", 0.1667, 0.3333, 0.3863], ["Si", 0.3333, 0.6667, 0.3863], ["Si", 0.3333, 0.1667, 0.3863], ["Si", 0.5, 0.5, 0.3863], ["Si", 0.6667, 0.8333, 0.3863], ["Si", 0.5, 1.0, 0.3863], ["Si", 0.6667, 0.3333, 0.3863], ["Si", 0.8333, 0.6667, 0.3863], ["Si", 0.8333, 0.1667, 0.3863], ["C", 0.1667, 0.6667, 0.3722], ["C", 0.3333, 0.0, 0.3722], ["C", 0.1667, 0.1667, 0.3722], ["C", 0.3333, 0.5, 0.3722], ["C", 0.5, 0.8333, 0.3722], ["C", 0.5, 0.3333, 0.3722], ["C", 0.6667, 0.6667, 0.3722], ["C", 0.8333, 0.0, 0.3722], ["C", 0.6667, 0.1667, 0.3722], ["C", 0.8333, 0.5, 0.3722], ["C", 0.0, 0.8333, 0.3722], ["C", 0.0, 0.3333, 0.3722], ["H", 0.1667, 0.6667, 0.3484], ["H", 0.3333, 0.0, 0.3484], ["H", 0.1667, 0.1667, 0.3484], ["H", 0.3333, 0.5, 0.3484], ["H", 0.5, 0.8333, 0.3484], ["H", 0.5, 0.3333, 0.3484], ["H", 0.6667, 0.6667, 0.3484], ["H", 0.8333, 0.0, 0.3484], ["H", 0.6667, 0.1667, 0.3484], ["H", 0.8333, 0.5, 0.3484], ["H", 0.0, 0.8333, 0.3484], ["H", 0.0, 0.3333, 0.3484], ["Si", 0.9961, 0.4993, 0.0015], ["Si", 0.1663, 0.839, 0.9998], ["Si", 0.9962, 0.9993, 0.9996], ["Si", 0.1609, 0.3338, 0.0], ["Si", 0.3333, 0.6647, 0.0007], ["Si", 0.335, 0.1693, 0.9988], ["Si", 0.5003, 0.4981, 0.9995], ["Si", 0.6668, 0.8355, 0.0002], ["Si", 0.4957, 0.9974, 0.0005], ["Si", 0.6665, 0.3357, 0.9992], ["Si", 0.8333, 0.6693, 0.0001], ["Si", 0.8312, 0.1641, 0.0009], ["C", 0.1672, 0.6689, 0.013], ["C", 0.3332, 0.0025, 0.014], ["C", 0.1656, 0.1672, 0.0124], ["C", 0.3323, 0.4976, 0.0135], ["C", 0.499, 0.8327, 0.014], ["C", 0.5003, 0.3338, 0.0138], ["C", 0.665, 0.6672, 0.0135], ["C", 0.832, 0.9992, 0.0148], ["C", 0.664, 0.1666, 0.013], ["C", 0.8304, 0.5016, 0.0143], ["C", 0.9985, 0.8343, 0.0143], ["C", 0.9967, 0.3324, 0.0149], ["Si", 0.167, 0.6674, 0.0557], ["Si", 0.3333, 0.0007, 0.0559], ["Si", 0.1665, 0.1665, 0.0554], ["Si", 0.3333, 0.4991, 0.0559], ["Si", 0.5, 0.8332, 0.0561], ["Si", 0.5002, 0.3334, 0.0558], ["Si", 0.6664, 0.6666, 0.0558], ["Si", 0.8332, 0.9995, 0.0563], ["Si", 0.666, 0.1669, 0.0557], ["Si", 0.8321, 0.5002, 0.0561], ["Si", 0.9995, 0.8334, 0.0561], ["Si", 0.9993, 0.3327, 0.0564], ["C", 0.1667, 0.5, 0.07], ["C", 0.3333, 0.8333, 0.07], ["C", 0.1667, 1.0, 0.07], ["C", 0.3333, 0.3333, 0.07], ["C", 0.5, 0.6667, 0.07], ["C", 0.5, 0.1667, 0.07], ["C", 0.6667, 0.5, 0.07], ["C", 0.8333, 0.8333, 0.07], ["C", 0.6667, 1.0, 0.07], ["C", 0.8333, 0.3333, 0.07], ["C", 0.0, 0.6667, 0.07], ["C", 0.0, 0.1667, 0.07], ["Si", 0.1667, 0.5, 0.1122], ["Si", 0.3333, 0.8333, 0.1122], ["Si", 0.1667, 1.0, 0.1122], ["Si", 0.3333, 0.3333, 0.1122], ["Si", 0.5, 0.6667, 0.1122], ["Si", 0.5, 0.1667, 0.1122], ["Si", 0.6667, 0.5, 0.1122], ["Si", 0.8333, 0.8333, 0.1122], ["Si", 0.6667, 1.0, 0.1122], ["Si", 0.8333, 0.3333, 0.1122], ["Si", 0.0, 0.6667, 0.1122], ["Si", 0.0, 0.1667, 0.1122], ["C", 0.1667, 0.6667, 0.1263], ["C", 0.3333, 0.0, 0.1263], ["C", 0.1667, 0.1667, 0.1263], ["C", 0.3333, 0.5, 0.1263], ["C", 0.5, 0.8333, 0.1263], ["C", 0.5, 0.3333, 0.1263], ["C", 0.6667, 0.6667, 0.1263], ["C", 0.8333, 0.0, 0.1263], ["C", 0.6667, 0.1667, 0.1263], ["C", 0.8333, 0.5, 0.1263], ["C", 0.0, 0.8333, 0.1263], ["C", 0.0, 0.3333, 0.1263], ["Si", 0.1667, 0.6667, 0.1683], ["Si", 0.3333, 0.0, 0.1683], ["Si", 0.1667, 0.1667, 0.1683], ["Si", 0.3333, 0.5, 0.1683], ["Si", 0.5, 0.8333, 0.1683], ["Si", 0.5, 0.3333, 0.1683], ["Si", 0.6667, 0.6667, 0.1683], ["Si", 0.8333, 0.0, 0.1683], ["Si", 0.6667, 0.1667, 0.1683], ["Si", 0.8333, 0.5, 0.1683], ["Si", 0.0, 0.8333, 0.1683], ["Si", 0.0, 0.3333, 0.1683], ["C", 1.0, 0.5, 0.1822], ["C", 0.1667, 0.8333, 0.1822], ["C", 0.0, 0.0, 0.1822], ["C", 0.1667, 0.3333, 0.1822], ["C", 0.3333, 0.6667, 0.1822], ["C", 0.3333, 0.1667, 0.1822], ["C", 0.5, 0.5, 0.1822], ["C", 0.6667, 0.8333, 0.1822], ["C", 0.5, 1.0, 0.1822], ["C", 0.6667, 0.3333, 0.1822], ["C", 0.8333, 0.6667, 0.1822], ["C", 0.8333, 0.1667, 0.1822], ["Si", 1.0, 0.5, 0.2244], ["Si", 0.1667, 0.8333, 0.2244], ["Si", 0.0, 0.0, 0.2244], ["Si", 0.1667, 0.3333, 0.2244], ["Si", 0.3333, 0.6667, 0.2244], ["Si", 0.3333, 0.1667, 0.2244], ["Si", 0.5, 0.5, 0.2244], ["Si", 0.6667, 0.8333, 0.2244], ["Si", 0.5, 1.0, 0.2244], ["Si", 0.6667, 0.3333, 0.2244], ["Si", 0.8333, 0.6667, 0.2244], ["Si", 0.8333, 0.1667, 0.2244], ["C", 0.1667, 0.6667, 0.2385], ["C", 0.3333, 0.0, 0.2385], ["C", 0.1667, 0.1667, 0.2385], ["C", 0.3333, 0.5, 0.2385], ["C", 0.5, 0.8333, 0.2385], ["C", 0.5, 0.3333, 0.2385], ["C", 0.6667, 0.6667, 0.2385], ["C", 0.8333, 0.0, 0.2385], ["C", 0.6667, 0.1667, 0.2385], ["C", 0.8333, 0.5, 0.2385], ["C", 0.0, 0.8333, 0.2385], ["C", 0.0, 0.3333, 0.2385], ["H", 0.1667, 0.6667, 0.2623], ["H", 0.3333, 0.0, 0.2623], ["H", 0.1667, 0.1667, 0.2623], ["H", 0.3333, 0.5, 0.2623], ["H", 0.5, 0.8333, 0.2623], ["H", 0.5, 0.3333, 0.2623], ["H", 0.6667, 0.6667, 0.2623], ["H", 0.8333, 0.0, 0.2623], ["H", 0.6667, 0.1667, 0.2623], ["H", 0.8333, 0.5, 0.2623], ["H", 0.0, 0.8333, 0.2623], ["H", 0.0, 0.3333, 0.2623], ["O", 0.9929, 0.0419, 0.8485], ["O", 0.2574, 0.6231, 0.8674], ["O", 0.1479, 0.3441, 0.964], ["O", 0.0007, 0.3832, 0.7001], ["Hf", 0.4877, 0.2921, 0.9294], ["O", 0.8334, 0.6792, 0.9627], ["Hf", 0.4342, 0.0133, 0.8064], ["Si", 0.792, 0.9687, 0.7327], ["O", 0.6295, 0.9368, 0.737], ["O", 0.4699, 0.3327, 0.6988], ["O", 0.8287, 0.7084, 0.8618], ["Hf", 0.187, 0.3986, 0.6877], ["O", 0.6724, 0.342, 0.6479], ["O", 0.1772, 0.3587, 0.6457], ["O", 0.6679, 0.3066, 0.9026], ["Si", 0.7322, 0.6675, 0.7389], ["Hf", 0.0306, 0.2961, 0.7774], ["O", 0.0462, 0.4771, 0.8051], ["O", 0.4573, 0.38, 0.802], ["Si", 0.4336, 0.4112, 0.7281], ["O", 0.8311, 0.8484, 0.9167], ["Hf", 0.2251, 0.6404, 0.8231], ["O", 0.5302, 0.496, 0.8544], ["O", 0.335, 0.7911, 0.9183], ["O", 0.8284, 0.1333, 0.8741], ["O", 0.1721, 0.2489, 0.7918], ["Hf", 0.8505, 0.4575, 0.9317], ["O", 0.479, 0.6482, 0.9118], ["O", 0.3355, 0.6796, 0.6467], ["O", 0.8398, 0.3464, 0.7637], ["Hf", 0.6576, 0.6707, 0.9358], ["O", 0.0381, 0.1733, 0.9185], ["O", 0.7999, 0.8366, 0.7482], ["O", 0.3454, 0.6569, 0.9643], ["Si", 0.812, 0.6591, 0.7975], ["O", 0.8404, 0.996, 0.6974], ["O", 0.1292, 0.3179, 0.8612], ["O", 0.8218, 0.4785, 0.7002], ["O", 0.1197, 0.4513, 0.7487], ["Hf", 0.6808, 0.5237, 0.673], ["O", 0.1977, 0.8279, 0.6476], ["O", 0.6692, 0.3457, 0.9618], ["O", 0.9283, 0.5223, 0.8784], ["O", 0.3434, 0.8059, 0.7977], ["O", 0.8243, 0.6199, 0.7616], ["Hf", 0.1248, 0.6947, 0.886], ["Hf", 0.661, 0.1296, 0.7479], ["O", 0.4845, 0.0135, 0.8488], ["Hf", 0.9737, 0.5085, 0.7342], ["O", 0.7966, 0.522, 0.8167], ["Hf", 0.8187, 0.3179, 0.6755], ["Si", 0.4645, 0.9603, 0.9291], ["O", 0.8273, 0.146, 0.965], ["O", 0.3497, 0.8138, 0.6956], ["O", 0.9498, 0.8099, 0.8056], ["O", 0.5181, 0.5071, 0.6473], ["Si", 0.9695, 0.1786, 0.8522], ["O", 0.1062, 0.7185, 0.7367], ["Hf", 0.6367, 0.1323, 0.8781], ["Hf", 0.8137, 0.3417, 0.8112], ["O", 0.6835, 0.1892, 0.7065], ["Si", 0.3418, 0.8261, 0.6604], ["O", 0.3535, 0.1847, 0.9626], ["Hf", 0.2878, 0.8947, 0.7271], ["Hf", 0.8335, 0.0319, 0.9313], ["O", 0.4388, 0.0795, 0.9125], ["Hf", 0.7325, 0.4953, 0.8682], ["Si", 0.3444, 0.6456, 0.9292], ["O", 0.6409, 0.1537, 0.7947], ["O", 0.4433, 0.0243, 0.755], ["O", 0.9348, 0.3352, 0.921], ["O", 0.8286, 0.6571, 0.6459], ["O", 0.482, 0.9725, 0.647], ["O", 0.1073, 0.882, 0.8914], ["O", 0.6917, 0.5305, 0.9126], ["O", 0.3077, 0.099, 0.7993], ["O", 0.1636, 0.8642, 0.9642], ["Si", 0.5082, 0.53, 0.8196], ["O", 0.6719, 0.8372, 0.9631], ["O", 0.4822, 0.9797, 0.9642], ["O", 0.8333, 0.1434, 0.6485], ["O", 0.2823, 0.0393, 0.7018], ["O", 0.5157, 0.4994, 0.9625], ["O", 0.6905, 0.8566, 0.6469], ["O", 0.3483, 0.2742, 0.7503], ["O", 0.1332, 0.7558, 0.8426], ["Si", 0.3192, 0.2456, 0.7863], ["O", 0.0117, 0.6638, 0.9246], ["O", 0.3722, 0.5575, 0.8244], ["O", 0.7358, 0.6728, 0.7035], ["O", 0.6209, 0.9906, 0.9148], ["O", 0.3356, 0.1728, 0.6492], ["O", 0.6964, 0.2983, 0.8479], ["O", 0.9777, 0.0017, 0.6472], ["O", 0.1878, 0.2183, 0.6938], ["O", 0.8829, 0.1228, 0.751], ["O", 0.6562, 0.654, 0.8038], ["Hf", 0.0075, 0.8659, 0.8484], ["O", 0.376, 0.3459, 0.9026], ["Si", 0.8334, 0.9919, 0.6618], ["Si", 0.0774, 0.3305, 0.9314], ["Si", 0.316, 0.185, 0.6848], ["O", 0.9725, 0.4651, 0.6459], ["O", 0.2117, 0.4889, 0.9164], ["O", 0.5699, 0.5344, 0.7461], ["O", 0.9134, 0.2167, 0.8201], ["Hf", 0.3264, 0.463, 0.8748], ["Hf", 0.0206, 0.8515, 0.9343], ["O", 0.9799, 0.988, 0.963], ["O", 0.9797, 0.4908, 0.9662], ["O", 0.3605, 0.4954, 0.7127]]}, "definitions": "The barrier for holes is the channel's valence edge less the insulator's, and that for electrons is the insulator's conduction edge less the channel's. By our own rule, the glass's valence edge passes over one filled level for every 20 anions, which in oxides usually puts it 0.2 to 0.7 eV under the highest, and with nitrogen can put it further. Its conduction edge passes over up to as many empty levels that are spread over fewer than ten atoms.", "notes_on_the_results": {"known_limit": "Against 12 measured cases on GaN and SiC, ten of this method's conduction edges were within about 0.8 eV, as often high as low. MgO's was about 3 eV too low, and that of an oxide of Al and Ti 1.5 eV too high. So a change in the barrier for electrons between insulators was no better than predicting none. "}, "run_times": ["r²SCAN and HSE06 on the channel's crystal (8 atoms): 8 s on 16 vCPUs (Intel Xeon).", "melt, quench and vibrations of the glass with PET-MAD, 6 runs (105 atoms): 1,187 to 1,259 s each on 4 vCPUs (Intel Xeon).", "r²SCAN relaxation of the glass in the DFT code, 6 runs (105 atoms): 178 to 429 s each on 16 vCPUs (AMD EPYC, Intel Xeon).", "levels of the glass in the DFT code, once with HSE06 and twice with dielectric-dependent PBE0, 6 runs (105 atoms): 356 to 573 s each on 16 vCPUs (AMD EPYC, Intel Xeon).", "melt and quench of the insulator on the channel with PET-MAD, 10 runs (279 atoms): 762 to 1,718 s each on 16 vCPUs (AMD EPYC, Intel Xeon).", "r²SCAN relaxation of the stack in the DFT code, 10 runs (375 atoms): 194 to 425 s each on 16 vCPUs (AMD EPYC, Intel Xeon)."]}